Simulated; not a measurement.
{"formula": "LaRhO3", "space_group": "Pnma", "property": "relaxed structure and ground state", "method": {"name": "rVV10", "program": "VASP 6.6.1", "in_general": "The crystal is relaxed with density functional theory in VASP, a plane-wave PAW code, using rVV10, a nonlocal van der Waals functional, with spin. DFT starts from a learned potential's guess (PET-MAD or PET-OMat) where that lies near the starting structure, and from the starting structure too where the guess goes far. A few collinear magnetic orders are tried wherever a moment survives, and the relaxation keeps the starting symmetry unless such an order lowers it. All this is at 0 K, for perfectly ordered crystals, without zero-point energy, spin–orbit coupling or a Hubbard U. VASP gives the energies, forces and stresses, and our own optimiser moves the atoms and the cell, with the stress corrected for the finite cutoff."}, "values": {"volume_Å3_per_atom": 13.06, "density_g_per_cm3": 7.37, "formation_energy_eV_per_atom": -2.35, "band_gap_eV": 0.56, "least_direct_gap_eV": 0.56, "magnetic_order": "none"}, "structure": {"cell": {"a": 5.886, "b": 7.979, "c": 5.561}, "sites": [["La", "4c", 0.0668, 0.25, 0.4823], ["Rh", "4a", 0, 0, 0], ["O", "4c", 0.47, 0.25, 0.6033], ["O", "8d", 0.198, 0.5511, 0.6899]], "relaxed_in": "rVV10", "starting_structure": "a measured one from the Crystallography Open Database", "before_relaxation": {"space_group": "Pnma", "cell": {"a": 5.7, "b": 7.897, "c": 5.524}, "sites": [["La", "4c", 0.057, 0.25, 0.486], ["Rh", "4a", 0, 0, 0], ["O", "4c", 0.4796, 0.25, 0.5918], ["O", "8d", 0.2022, 0.5475, 0.697]]}}, "measured": ["Measured at 294 K: a = 5.700 Å, b = 7.897 Å and c = 5.524 Å (Macquart et al., Crystal Growth & Design, 2006; COD 4511446). The relaxed volume is 5.0% larger. In the measured cell, the relaxed fractional coordinates put every atom within 0.09 Å of its measured place."], "notes_on_the_results": {"notes": ["Relaxed LaRhO₃: space group Pnma, 20 atoms in the primitive cell, 13.06 Å³ per atom, 7.37 g/cm³", "Neighbours: La has 8 O at 2.37 to 2.78 Å [1 more O at 3.31 Å]. Rh has 6 O (2 at 2.08, 2 at 2.11 and 2 at 2.12 Å) [RhO₆ octahedron]. O1 has 2 Rh at 2.08 Å (146° apart) and 2 La at 2.37 and 2.47 Å. O2 has 2 Rh at 2.11 and 2.12 Å (146° apart) and 3 La (1 at 2.42, 1 at 2.66 and 1 at 2.78 Å). The shortest La–Rh distance is 3.24 Å, La–La 3.92 Å and Rh–Rh 3.99 Å.", "Formation energy: −2.350 eV per atom, from double hcp La (space group P6_3/mmc), fcc Rh (space group Fm-3m) and O₂ molecules.", "Magnetism: no moments survive from a start with parallel spins.", "Band gap (rVV10): 0.56 eV, direct, at Γ. The conduction bands are as low at a point near k = (0, 0.27, 0), to within 0.01 eV. Here k is in the reciprocal axes of the conventional cell."]}, "run_times": {"this_calculation": ["VASP, rVV10 single point, 3 runs (20 atoms): from 84 s (24 k-points, spin-polarised, light settings) to 3.6 min (128 k-points) on 32 vCPUs, summing to 7.6 min.", "The learned potential PET-OMat, finite-difference Hessian to precondition DFT's relaxation (20 atoms): 16 s on 4 vCPUs (AMD EPYC).", "VASP, rVV10 relaxation (20 atoms, 36 k-points, 5 steps): 5.7 min on 32 vCPUs (Intel Xeon).", "VASP, rVV10 single point with band energies (20 atoms, 72 k-points, bands at 126 k-points): 12 min on 32 vCPUs (AMD EPYC).", "Together these used 13 vCPU-hours."]}}